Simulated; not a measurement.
{"formula": "Ti6Ir5Zn", "space_group": "C2/m", "property": "plasma frequency and Fermi velocity", "method": {"name": "r²SCAN", "program": "The DFT code and BoltzTraP2 26.3.1", "known_error": "In our tests on 28 metals, its plasma frequencies missed the measured ones by 13% in the median and were mostly too high, most of all in the magnets Fe and FeSn, at 1.7 and 2.6 times the measured."}, "notes": ["BoltzTraP2 interpolated the bands from 320 irreducible k-points. The sums over the Fermi surface are at 300 K, without spin–orbit coupling. The plasma frequency is Drude's, unscreened. All electrons are taken to have one mean free path λ, which isn't calculated. Correlations that make electrons heavier are left out."], "values": {"plasma_frequency_eV": 2.43, "rms_fermi_velocity_1e5_m_per_s": 2.89, "resistivity_times_mean_free_path_1e-16_ohm_m2": 25.5, "lowest_plasma_frequency_eV": 1.94, "highest_plasma_frequency_eV": 2.87, "resistivity_times_mean_free_path_along_best_axis_1e-16_ohm_m2": 18.7, "resistivity_times_mean_free_path_along_worst_axis_1e-16_ohm_m2": 38.8}, "structure": {"cell": {"a": 13.833, "b": 5.897, "c": 4.518, "beta": 103.33}, "sites": [["Ti", "4g", 0, 0.2518, 0], ["Ti", "8j", 0.1731, 0.2487, 0.6389], ["Ir", "2c", 0, 0, 0.5], ["Ir", "4i", 0.1586, 0, 0.1226], ["Ir", "4i", 0.3437, 0, 0.8937], ["Zn", "2d", 0, 0.5, 0.5]], "relaxed_in": "r²SCAN", "starting_structure": "a calculated one from the Alexandria database"}, "ground_state": {"method": "r²SCAN", "program": "dft", "energy_above_hull_meV_per_atom": 3, "magnetic_order": "none"}, "notes_on_the_results": {"notes": ["The plasma frequency is 2.87 eV along b, 2.39 at 10° from c and 1.94 at 10° from the normal to the bc plane, with a root mean square of 2.43. On their own k-mesh, these sums have 0.40 states per eV and atom at the Fermi level.", "The resistivity times λ is 18.7 × 10⁻¹⁶ Ω m² along b, 26.3 at 11° from c and 38.8 at 11° from the normal to the bc plane, with a harmonic mean of 25.5."]}, "run_times": {"this_property": ["r²SCAN single point with band energies, 3 runs (12 atoms, 243 k-points): from 14 s to 27 s (both of those: bands at 320 k-points) on 16 vCPUs (AMD EPYC), summing to 56 s.", "BoltzTraP2, band interpolation and Boltzmann transport, 2 runs (12 atoms, 7 bands): 3 s (138 irreducible k-points) and 4 s (320 irreducible k-points) on 4 vCPUs (AMD EPYC).", "Together these used 15 vCPU-minutes."]}}